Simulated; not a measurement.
{"formula": "Tl(NO3)2", "space_group": "P1", "property": "relaxed structure and formation energy", "method": {"name": "r²SCAN", "program": "our DFT code", "known_error": "On oxides and halides in our tests, it missed measured formation enthalpies by 0.07 eV per atom and volumes by 1% on average. Its competing phases and elements may have used any of our builds. Put on one zero, their energies agreed within 0.13 meV per atom in nine of ten, but about one magnetic run in fifty ended in another state."}, "notes": ["The values with spin–orbit coupling rest on a further run, with no atom moved. All the others leave it out. In our tests on six compounds, our DFT code and VASP differed by 0.01 eV per atom on average in the coupling's effect on the formation energy.", "The hull is built from a list of measured and predicted phases of these elements, in the same method. Most of those were relaxed by a learned potential and then loosely by DFT, which in a few left the potential's cell as it was.", "Without spin–orbit coupling, which lowers free atoms of Tl, Pb, Bi and Po, the cohesive energy is too high.", "A label such as Tl1 counts that element's sites, in the structure's order.", "The formation energy is relative to hcp Tl, N₂ molecules and O₂ molecules.", "The gap in r²SCAN is typically 20 to 30% too narrow, by our tests."], "caution": "Some of these results are doubtful; see the notes after them.", "structure": {"cell": {"a": 5.044, "b": 7.698, "c": 7.822, "alpha": 82.26, "beta": 68.27, "gamma": 68.85}, "sites": [["Tl", "1a", 0, 0, 0], ["Tl", "1a", 0.5113, 0.4704, 0.4539], ["N", "1a", 0.4126, 0.6595, 0.8512], ["N", "1a", 0.3638, 0.2555, 0.1022], ["N", "1a", 1.0375, 0.1703, 0.6477], ["N", "1a", 0.8549, 0.8223, 0.3395], ["O", "1a", 0.2129, 0.1447, 0.7421], ["O", "1a", -0.0172, 0.9412, 0.318], ["O", "1a", 0.1863, 0.7429, 0.7988], ["O", "1a", 0.1394, 0.3939, 0.1358], ["O", "1a", 0.4405, 0.7412, 0.9713], ["O", "1a", 0.3791, 0.1022, 0.0553], ["O", "1a", 0.5936, 0.5084, 0.7886], ["O", "1a", 0.609, 0.2635, 0.1153], ["O", "1a", 0.8177, 1.116, 0.7134], ["O", "1a", 0.772, 0.8037, 0.2084], ["O", "1a", 0.8125, 0.7253, 0.4778], ["O", "1a", 1.0985, 0.2496, 0.4979]], "relaxed_in": "r²SCAN", "before_relaxation": {"source": "a guess, made by putting other elements into another crystal's structure, and relaxing or resizing it with learned potentials", "space_group": "P1", "cell": {"a": 4.879, "b": 6.7, "c": 8.561, "alpha": 87.36, "beta": 75.61, "gamma": 85.01}, "sites": [["Tl", "1a", 0, 0, 0], ["Tl", "1a", 0.3586, 0.4709, 0.5032], ["N", "1a", 0.3388, 0.653, 0.8707], ["N", "1a", 0.4564, 0.2579, 0.1181], ["N", "1a", 0.8664, 0.1307, 0.6847], ["N", "1a", 0.9081, 0.8113, 0.307], ["O", "1a", 0.0319, 0.1844, 0.7762], ["O", "1a", 0.0803, 0.9405, 0.2866], ["O", "1a", 0.1378, 0.7193, 0.808], ["O", "1a", 0.2568, 0.3697, 0.184], ["O", "1a", 0.3701, 0.7473, 0.9901], ["O", "1a", 0.4396, 0.1316, 0.015], ["O", "1a", 0.4959, 0.5067, 0.8197], ["O", "1a", 0.6986, 0.2602, 0.1495], ["O", "1a", 0.729, 0.9865, 0.7236], ["O", "1a", 0.7728, 0.7921, 0.195], ["O", "1a", 0.8561, 0.6995, 0.426], ["O", "1a", 0.8713, 0.2377, 0.5636]]}}, "values": {"formation_energy_eV_per_atom": -0.419, "energy_above_hull_meV_per_atom": 0, "cohesive_energy_eV_per_atom": 3.61, "band_gap_eV": 2.62, "gap_is_direct": false, "least_direct_gap_eV": 2.71, "density_g_per_cm3": 4.14, "volume_Å3_per_atom": 14.62, "magnetic_order": "none", "formation_energy_with_spin_orbit_eV_per_atom": -0.401, "band_gap_with_spin_orbit_eV": 2.63, "least_direct_gap_with_spin_orbit_eV": 2.72, "dimensions_of_bonding": 3, "is_polar": true, "nearest_neighbours_Å": {"N–O": 1.21, "Tl–O": 2.26}, "neighbours": {"Tl1": "9 O at 2.26 to 2.82 Å", "Tl2": "11 O at 2.87 to 3.51 Å [2 more O at 3.83 to 3.93 Å]", "N1, N2, N3 and N4": "3 O at 1.21 to 1.30 Å", "O1, O2 and O5": "1 N at 1.26 to 1.30 Å and 1 Tl at 2.26 to 2.44 Å (N–O–Tl 92 to 103°)", "O3, O8 and O10": "1 N at 1.28 to 1.30 Å and 2 Tl (1 at 2.26 to 2.38 and 1 at 3.07 to 3.35 Å)", "O4 and O7": "1 N at 1.21 to 1.22 Å and 1 Tl at 2.87 to 3.13 Å (N–O–Tl 106 to 130°)", "O6": "1 N at 1.25 Å and 2 Tl at 2.50 and 2.82 Å", "O9 and O11": "1 N at 1.22 to 1.23 Å and 2 Tl (1 at 2.66 to 2.94 and 1 at 3.31 to 3.43 Å)", "O12": "1 N at 1.23 Å and 2 Tl at 2.96 and 3.03 Å"}, "shortest_distances_of_other_pairs_Å": {"Tl–N": 2.77}, "lowest_mixture_of_other_formulas": [{"formula": "Tl(NO2)(NO3)4", "space_group": "I-4", "share_of_atoms": 0.556, "formation_energy_eV_per_atom": -0.272, "structure_is_by_analogy": true}, {"formula": "TlNO3", "space_group": "Pnma", "share_of_atoms": 0.417, "formation_energy_eV_per_atom": -0.594, "structure_is_from": "the Materials Project"}, {"formula": "O2", "space_group": "C2/m", "share_of_atoms": 0.028, "formation_energy_eV_per_atom": -0.028, "structure_is_from": "the Materials Project"}], "energy_above_that_mixture_meV_per_atom": -20}, "notes_on_the_results": {"notes": ["DFT reaches this structure both by itself and after a learned potential has taken the relaxation's first steps. No distortion of lower symmetry was looked for, except any that an order of spins or orbitals brings, so the crystal may be unstable against one.", "The crystal's relaxation moved far from the starting structure.", "Through its 9 O, Tl1 shares edges with 4 N, and corners with 7 Tl and 1 N. Through its 11 O, Tl2 shares edges with 2 Tl and 4 N, and corners with 5 Tl and 3 N. Through its 3 O, each N shares edges with 1 to 3 Tl, and corners with 0 to 3 Tl.", "No moments survive from a start with parallel spins.", "The band gap is indirect, from the zone-boundary point k = (0.5, 0, 0.5) to the zone-boundary point k = (0, 0, 0.5). The least direct gap lies at the zone-boundary point k = (0, 0, 0.5). Here k is in the reciprocal axes of the conventional cell."]}, "run_times": {"relaxation_and_ground_state": ["The learned potential PET-MAD, first guess at the structure, which DFT may not use (18 atoms): 24 s on 4 vCPUs (AMD EPYC).", "Our DFT code, r²SCAN single point, 2 runs (18 atoms, spin-polarised): 14 s (40 k-points) and 21 s (45 k-points) on 16 vCPUs (Intel Xeon).", "Our DFT code, r²SCAN single point (18 atoms, 32 k-points): 21 s on 4 vCPUs (Intel Xeon).", "Our DFT code, r²SCAN relaxation, 5 runs (18 atoms): from 7 s (32 k-points, 2 steps) to 50 s (45 k-points, 19 steps) on 16 vCPUs (Intel Xeon), summing to 2.2 min.", "Our DFT code, r²SCAN single point with band energies, 2 runs (18 atoms, 45 k-points): 19 s (bands at 146 k-points) and 19 s (bands at 29 k-points) on 16 vCPUs (Intel Xeon).", "Our DFT code, r²SCAN+SOC single point with band energies (18 atoms, 32 k-points, bands at 12 k-points): 26 s on 16 vCPUs (Intel Xeon).", "Together these used 64 vCPU-minutes."]}}